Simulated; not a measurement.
{"property": "capture of carriers at a defect's level", "host": "wurtzite AlN", "formula": "AlN", "space_group": "P6_3mc", "defect": "P on a site of N", "symbol": "P_N", "level": "(+4/+3)", "series": ["Capture at the levels of P_N in wurtzite AlN", "Capture at the (+4/+3) level of P_N in wurtzite AlN, alone and with a neighbouring defect", "Capture at the (+4/+3) level of defects on a site of N in wurtzite AlN", "Capture at the (+4/+3) level of P on an anion's site, in several hosts"], "method": "Every value is calculated by DFT, and not measured, in our plane-wave PAW DFT code. Each is under its method's name: the screened hybrid HSE06; DD-r²SCAN, which is r²SCAN with a share of 1/ε∞ = 0.236 of unscreened exact exchange; the middle-range hybrid HISS; or plain r²SCAN, whose gap is too narrow. The cell has 160 sites, on r²SCAN's lattice, with one mean-value k-point and smooth cutoffs centred on 480 eV (HSE06 and HISS) and 510 eV (DD-r²SCAN and r²SCAN). Each charge's start came from a search of many sites, shapes and spins in r²SCAN and HSE06. HSE06 relaxed those starts. To find two states that a downhill path joins, one charge's structure is then given the other charge and relaxed. Each method relaxed both states at those spins, and followed each along the line through the minima, with closed shells kept unpolarised. Lower electronic states were searched for at both minima's structures, and not at the other points. The points take a looser SCF tolerance than the default, which moved a test's energy by under 0.2 meV. Where the carrier leaves its orbital on the defect, the difference of the two curves is extended as a straight line. Levels have Kumagai and Oba's correction (Phys. Rev. B 89, 195205), and count from that method's own band edges. The ions beyond the cell are added, as a second vibration that a point charge displaces, to the relaxation energies, Huang–Rhys factors, light, barriers and cross-sections. Cross-sections follow Alkauskas, Yan and Van de Walle (Phys. Rev. B 90, 075202), on each method's anharmonic curves. All take HSE06's electron–phonon coupling with the bands within 26 meV of the edge, uncorrected for the cell's charge, and a point charge's Sommerfeld factor at HSE06's harmonic mean mass. That analysis is by our own code. There is no spin–orbit coupling, dispersion term, vibrational entropy or narrowing of the gap by vibrations.", "lab_check": {"result": "This kind missed most of the marks that were set before it was compared with measurements. Only its levels passed. The figures are HSE06's, mostly for Si, Ge and GaN, and no gate oxide or silicon nitride was checked.", "levels": "Passed in HSE06 and DD-r²SCAN, and missed in the other two. 55 of 57 were found, and missed by 0.13 eV on average (10% of the gap), and by up to 0.67. DD-r²SCAN's missed by 0.13, HISS's by 0.18 and r²SCAN's by 0.28. Differences within a host missed by 0.14 eV, which is 90% of their mean size, though those over 0.2 eV had the right sign in 93% of pairs. The only three in oxides (Ga₂O₃ and ZnO) were all about 0.4 eV too shallow (34 to 71% of their depth). HSE06's gaps of GaN and AlN are 8% too narrow, and the other hybrids' 5 to 16% too wide. Oxides' gaps may be further off.", "relaxation_energies": "Missed. 20 were too large by 0.17 eV on average (53% of the measured mean), as an offset and not a factor, and the other hybrids' were larger still. In GaN about 0.07 eV of that comes from how the measured ones are defined. Changes within a host were good to 28%, and those over 0.1 eV had the right sign in 96% of pairs. Ten phonon energies were 37% too low, largely as they leave out the ions beyond the cell.", "light": "Missed. All 16 energies were too low, by 0.45 eV on average (17%; DD-r²SCAN's missed by 12% and HISS's by 11%) and by up to 1.3 in ZnO, though changes over 0.2 eV within a host all had the right sign. Ten widths in GaN were within 11% on average, but their order was unreliable.", "cross_sections": "Missed badly. 30 of 44 got a value. The 16 that release under three times their relaxation energy were off by a median factor of 10, and by up to 10⁵. The other 14 were off by a median factor of about 6,000, and by up to 10¹⁰ or more, nearly all too low, as were all 7 at attractive centres.", "barriers": "Missed. The cross-sections' own had a value for only 11, which missed by 0.02 eV on average, or as much as their size. Of the 16 classical barriers on the curves, 8 were under 0.1 eV, and the rest were 0.12 to 2.3 eV. So a high barrier or a small cross-section here doesn't show that the real capture is slow."}, "known_error": "A random sample, of 69 levels of 25 defects, was repeated in HSE06 in a cell about twice as large, at one k-point. In gaps over 2 eV the levels moved by 0.3% of the gap on average, the relaxation energies by 1.5% of their mean and the barriers by 5% of theirs. In narrower gaps those were 1.3%, 7% and 27%, the last mostly in a few cases. Cross-sections typically moved under twofold, but at worst by over 10⁵ (in Ge). By the later, fuller set of those repeats, about one in nine distances between the minima, and one in seven Huang–Rhys factors, moved by 10% or more. Searching 26 crossings in all coordinates changed their barriers by about 20% of their mean, and lowered 5 by over 0.1 eV. In a small cell, VASP's HSE06 repeated 172 sums of the two relaxation energies to 0.3% of their mean in the wider gaps, and to 0.5% in the narrower. In one more it ended in another electronic state, and was 55% higher. A barrier that rests on an extended curve is rough. Searching 47 defects again, with three times the random moves, found a state that was over 0.1 eV lower at 5 of their 154 stable charges (3%), all in oxides.", "definitions": "Q is the mass-weighted distance along the straight line from the higher charge's minimum (x = 0) to the lower's (x = 1). A charge's relaxation energy is its energy at the other's structure above its own minimum. Its phonon energy is from the cell's curvature along Q about that minimum, and its Huang–Rhys factor counts the phonons in its relaxation. A barrier on the curves is the least classical energy at which the two states meet, with the carrier at its band's edge. Tunnelling or a crossing off the line can make a real activation energy far lower, and a repulsive centre's field adds to it. Marcus's is (released − λ)²/4λ, for the mean relaxation energy λ, where the two are within twofold. A capture is inverted if it releases more than the final charge's relaxation energy. Light's energies are vertical ones, between the level and that band's edge. They're given where they lie in the gap and both charges keep the carrier on the defect, and don't show that it glows. A width is at half height, for a Gaussian. It takes one vibration along the line for all those in the cell, and so is narrower than they would give wherever soft and stiff ones both take part. A cross-section is for direct capture by many phonons alone, into one final structure, and is the coefficient over √(3kT/m), with the density-of-states mass. It leaves out capture through excited or hydrogen-like states, other vibrations, Auger capture and light, so a real one can be far larger. The carrier is taken to be in its band, though many oxides trap holes by themselves. A host's atom between the sites, with an empty site beside it, has sometimes just swung aside by about 1 Å, with its bonds whole. A small v is a vacancy.", "notes_with_values_in_HSE06_unless_they_name_another_method": ["Some of these results are doubtful; see the notes after them."], "band_gap_eV": {"HSE06": 5.59, "DD-r²SCAN": 6.65, "HISS": 6.62, "r²SCAN": 4.91}, "level_above_valence_band_eV": {"HSE06": 0.09, "DD-r²SCAN": 0.45, "HISS": 0.54, "r²SCAN": -0.74}, "distance_between_the_minima_u½Å": {"HSE06": 5.11, "DD-r²SCAN": 5.11, "HISS": 5.15, "r²SCAN": 5.03}, "longest_move_of_an_atom_Å": {"HSE06": 0.73, "DD-r²SCAN": 0.73, "HISS": 0.73, "r²SCAN": 0.72}, "part_of_each_relaxation_energy_from_ions_beyond_the_cell_eV": 0.2, "states": [{"charge": 4, "net_spin_μB": 0, "structure_in_HSE06": "One P lies between the sites, with 2 N at 1.75 to 1.86 Å and 4 Al at 2.16 to 2.58 Å. A 4-fold site of N is empty, 1.19 Å from the P. Of the host's other atoms, these have drawn together: Al–N from 3.08 to 2.17 Å, Al–Al from 3.07 to 2.56 Å, Al–Al from 3.07 to 2.55 Å and Al–N from 3.08 to 2.01 Å. Of the host's other atoms, these have drawn apart: Al–N from 1.90 to 3.05 Å.", "relaxation_is_a_rough_one_from_an_extended_curve_in": "r²SCAN", "relaxation_energy_eV": {"HSE06": 1.33, "DD-r²SCAN": 1.4, "HISS": 1.63, "r²SCAN": 0.91}, "phonon_energy_meV": {"HSE06": 49, "DD-r²SCAN": 49, "HISS": 52, "r²SCAN": 45}, "Huang_Rhys_factor": {"HSE06": 25.0, "DD-r²SCAN": 26.0, "HISS": 29.0, "r²SCAN": 18.0}}, {"charge": 3, "net_spin_μB": 1, "structure_in_HSE06": "One P lies 0.63 Å from a 4-fold site of N, with 1 N at 1.78 Å and 4 Al at 2.22 to 2.50 Å. Of the host's other atoms, these have drawn together: Al–N from 3.08 to 2.17 Å, Al–Al from 3.07 to 2.55 Å, Al–Al from 3.07 to 2.55 Å and Al–N from 3.08 to 2.02 Å. Of the host's other atoms, these have drawn apart: Al–N from 1.90 to 3.22 Å.", "relaxation_energy_eV": {"HSE06": 2.61, "DD-r²SCAN": 2.77, "HISS": 2.84, "r²SCAN": 2.64}, "phonon_energy_meV": {"HSE06": 37, "DD-r²SCAN": 38, "HISS": 39, "r²SCAN": 37}, "Huang_Rhys_factor": {"HSE06": 67.0, "DD-r²SCAN": 69.0, "HISS": 70.0, "r²SCAN": 68.0}}], "electron_capture": {"reaction": "P_N(+4) + e⁻ → P_N(+3)", "centre": "attractive", "energy_released_eV": {"HSE06": 5.5, "DD-r²SCAN": 6.2, "HISS": 6.08, "r²SCAN": 5.65}, "barrier_rests_on_an_extended_curve_in": "DD-r²SCAN, HISS and r²SCAN", "barrier_on_the_curves_eV": {"HSE06": "not found, as too few points count", "DD-r²SCAN": "over 2.5", "HISS": "over 2.5", "r²SCAN": "over 2.5"}, "Marcus's_barrier_eV": {"HSE06": 1.59, "DD-r²SCAN": 2.03, "HISS": 1.66}, "emitted_light_eV": {"HSE06": 2.89, "DD-r²SCAN": 3.43, "HISS": 3.24, "r²SCAN": 3.01}, "its_width_at_0_K_eV": {"HSE06": 0.54, "DD-r²SCAN": 0.55, "HISS": 0.54, "r²SCAN": 0.56}, "doubts_on_the_cross_section": "An attractive centre often captures much faster through its hydrogen-like states.", "direct_multiphonon_cross_section_at_300_K_cm²": {"DD-r²SCAN": "under 1e-24", "HISS": "under 1e-24", "r²SCAN": "under 1e-24"}, "in_HSE06": {"coupling_eV_per_u½Å": 0.0065, "coupling_taken_at": "P_N(+3)", "Sommerfeld_factor_at_300_K": 43.0}}, "hole_capture": {"reaction": "P_N(+3) + h⁺ → P_N(+4)", "centre": "repulsive", "energy_released_eV": {"HSE06": 0.09, "DD-r²SCAN": 0.45, "HISS": 0.54, "r²SCAN": -0.74}, "Marcus's_barrier_eV": {"HSE06": 0.45, "DD-r²SCAN": 0.32, "HISS": 0.32}, "absorbed_light_that_frees_the_carrier_eV": {"HSE06": 2.7, "DD-r²SCAN": 3.22, "HISS": 3.38, "r²SCAN": 1.9}, "doubts_on_the_cross_section": "A point charge overstates the repulsion of so heavy or weakly screened a carrier.", "direct_multiphonon_cross_section_at_300_K_cm²": {"HSE06": "under 1e-24", "DD-r²SCAN": "under 1e-24", "HISS": "under 1e-24", "r²SCAN": "under 1e-24"}, "in_HSE06": {"coupling_eV_per_u½Å": 0.017, "coupling_taken_at": "P_N(+4)", "Sommerfeld_factor_at_300_K": 3.2e-08}}, "agreement_between_methods": {"the_level_lies": {"in the gap's lower half": "HSE06, DD-r²SCAN and HISS", "outside the gap": "r²SCAN"}, "the_lower_barrier_on_the_curves_is": {"the hole's": "DD-r²SCAN, HISS and r²SCAN"}, "the_electron's_capture_is": {"inverted": "HSE06, DD-r²SCAN, HISS and r²SCAN"}, "the_hole's_capture_is": {"not inverted": "HSE06, DD-r²SCAN, HISS and r²SCAN"}, "range_of_λ_among_the_hybrids_as_percent_of_its_mean": 13}, "atoms_in_HSE06": {"orbital_that_takes_the_carrier": "By Löwdin's projections at x = 0.43 and one k-point, which can make like atoms differ, it has 45% on P1 (mostly p), 18% on N2 (mostly p) and 8% on Al3 (mostly p), and 2% on the half of the atoms that is furthest from the defect.", "bonds_and_near_distances_that_change_most_Å_from_+4_to_+3": ["N2–P1 1.856 → 2.923", "Al3–P1 3.255 → 2.502", "Al4–P1 2.559 → 3.063", "N2–Al6 2.197 → 1.863", "Al5–P1 2.582 → 2.431", "N2–Al2 2.006 → 1.867"], "columns": "atom | place at x = 0, in Å from the defect's middle | move to x = 1, in Å | moments at x = 0 and 1, in μB | Bader charges likewise", "nearest_atoms": ["P1 | -0.54 0.01 -0.26 | 0.70 0.20 0.05 | 0.00 0.46 | 0.33 -0.45", "N1 | -0.87 0.79 -1.79 | 0.13 -0.05 0.14 | 0.00 0.06 | -2.30 -2.22", "N2 | -2.32 -0.05 0.24 | -0.38 0.06 0.10 | 0.00 0.02 | -2.27 -2.46", "Al1 | 0.47 -2.04 0.84 | 0.05 0.02 0.03 | 0.00 0.06 | 2.44 2.43", "Al2 | -1.31 1.39 1.22 | -0.09 -0.27 -0.14 | 0.00 0.02 | 2.42 2.44", "Al3 | 2.30 1.06 0.94 | -0.04 -0.04 -0.06 | 0.00 0.06 | 2.42 2.43", "Al4 | -2.62 -0.06 -1.74 | 0.03 0.01 0.21 | 0.00 0.01 | 2.48 2.48", "Al5 | 0.59 -0.07 -2.58 | 0.06 -0.01 0.01 | 0.00 0.01 | 2.48 2.48", "N3 | -1.07 -2.81 0.23 | 0.01 0.11 -0.01 | 0.00 0.07 | -2.46 -2.44", "N4 | 2.06 2.71 0.24 | 0.01 0.01 -0.01 | 0.00 0.07 | -2.47 -2.44", "Al6 | -4.18 0.94 0.87 | -0.06 -0.03 0.02 | 0.00 0.00 | 2.47 2.48"]}, "curves_in_HSE06": {"columns": "x | Q in u½Å | the cell's energy in eV above its own minimum, of P_N(+4) | of P_N(+3). Brackets mark a point that the curve leaves out, as one charge's electrons are changing their state there or before it, and a dash one that wasn't obtained.", "points": ["-0.42 | -2.13 | 2.678 | –", "-0.34 | -1.72 | 1.461 | –", "-0.24 | -1.25 | 0.632 | (3.759)", "-0.18 | -0.92 | 0.302 | (3.318)", "0.00 | 0.00 | 0.000 | 2.413", "0.14 | 0.73 | 0.101 | 1.853", "0.29 | 1.46 | 0.311 | 1.357", "0.43 | 2.19 | 0.539 | 0.923", "0.57 | 2.92 | 0.738 | 0.561", "0.71 | 3.65 | 0.890 | 0.274", "0.86 | 4.38 | 1.004 | 0.077", "1.00 | 5.11 | 1.127 | 0.000", "1.20 | 6.13 | 1.470 | 0.194", "1.34 | 6.86 | 1.967 | 0.630", "1.49 | 7.62 | (2.803) | 1.430", "1.64 | 8.38 | (4.022) | 2.636"]}, "host_crystal": {"primitive_cell_Å": ["3.1071 0.0000 0.0000", "-1.5536 2.6908 0.0000", "0.0000 0.0000 4.9789"], "supercell_matrix": [[-4, 0, 0], [1, -2, 2], [2, 5, 0]], "nearest_image_Å": 12.4, "means_over_directions_in_r²SCAN": {"optical_permittivity": 4.24, "static_permittivity": 8.23, "mean_longitudinal_optical_phonon_meV": 113}, "masses_of_one_band_and_valley_in_HSE06": {"electron": {"density_of_states": 0.3, "harmonic_mean": 0.3}, "hole": {"density_of_states": 1.6, "harmonic_mean": 0.64}}}, "notes_on_the_results": {"notes_with_values_in_HSE06_unless_they_name_another_method": ["In P_N(+4), P has left its site.", "The search for starts, in HSE06 or r²SCAN, met a state well under its own lowest P_N(+4), at this charge or another, in which the host had rearranged further or another defect had formed. That state wasn't taken as a start.", "At the other charge's structure P_N(+4) has a lower electronic state than the one whose values are given: by 0.22 eV in HSE06 (net spin 2 μB), 0.32 eV in DD-r²SCAN (net spin 2 μB) and 0.31 eV in HISS (net spin 2 μB).", "The search for starts, in HSE06 or r²SCAN, met a state a little under its own lowest P_N(+3), at this charge or another, in which the host had rearranged further or another defect had formed. That state wasn't taken as a start.", "In HSE06, DD-r²SCAN, HISS and r²SCAN the charge correction of P_N(+4) is large or fits poorly, so the level is less sure.", "In HSE06, DD-r²SCAN, HISS and r²SCAN an atom moves by over 0.6 Å, so one straight vibration describes the change only roughly.", "In r²SCAN the level lies outside the gap, so one of the two charges would give up its carrier to a band."]}, "run_times": ["HSE06 relaxation and search for lower electronic states in our DFT code, 3 runs (160 atoms): 16 to 23 s each on one H100.", "HSE06 in our DFT code: both charges' relaxations, the points of both curves, and the searches for lower electronic states (160 atoms): 155 s on one H100.", "HSE06 relaxation of the perfect supercell, and band edges in the primitive cell, in our DFT code (160 atoms): 16 s on one H200.", "HSE06 electron–phonon couplings with the band edges in our DFT code (160 atoms): 103 s on one H100.", "DD-r²SCAN in our DFT code: both charges' relaxations, the points of both curves, and the searches for lower electronic states (160 atoms): 211 s on one H100.", "DD-r²SCAN relaxation of the perfect supercell, and band edges in the primitive cell, in our DFT code (160 atoms): 17 s on one H200.", "HISS in our DFT code: both charges' relaxations, the points of both curves, and the searches for lower electronic states (160 atoms): 196 s on one H100.", "HISS relaxation of the perfect supercell, and band edges in the primitive cell, in our DFT code (160 atoms): 34 s on one H200.", "r²SCAN in our DFT code: both charges' relaxations, the points of both curves, and the searches for lower electronic states (160 atoms): 467 s on 32 vCPUs (AMD EPYC 9755).", "r²SCAN relaxation of the perfect supercell, and band edges in the primitive cell, in our DFT code (160 atoms): 12 s on one H200."]}